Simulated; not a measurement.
{"formula": "HfFe4In", "space_group": "F-43m", "property": "Bader charges", "method": {"name": "r²SCAN, with Bader's analysis of the density", "program": "our DFT code", "known_error": "In our tests on over 100 crystals, our DFT code's and VASP's mean charges of an element differed by 0.01 e in the median, and by about 0.3 e at most, in perchlorates, where our DFT code's match a calculation with all the electrons."}, "notes": ["A Bader charge is not an oxidation state: in a salt it's usually smaller, and in an alloy it also counts how the atoms share the space.", "Our own script averages the atoms' charges, and gives any maximum of the density on a bond between two like atoms of a non-metal or metalloid to those atoms.", "Electrons between the atoms, as in an electride, count as an atom's unless the density has a maximum there.", "The values leave out spin–orbit coupling.", "The remaining notes are on the crystal's structure and ground state.", "r²SCAN puts the magnetic metals Cr, Fe and Co too low in energy beside many of their compounds, so one that has been made can seem unstable, most of all where that element is among its competing phases.", "r²SCAN can give a metal moments that are too large, or that the real one lacks, and can choose the wrong order."], "values": {"mean_charges_e": {"Hf": 1.41, "Fe": -0.36, "In": 0.02}, "mean_basin_volumes_Å3": {"Hf": 14.2, "Fe": 13.7, "In": 17.9}}, "structure": {"cell": {"a": 7.028}, "sites": [["Hf", "4a", 0, 0, 0], ["Fe", "16e", 0.6264, 0.6264, 0.6264], ["In", "4c", 0.25, 0.25, 0.25]], "relaxed_in": "r²SCAN", "starting_structure": "a calculated one from the Alexandria database"}, "ground_state": {"method": "r²SCAN", "program": "our DFT code", "energy_above_hull_meV_per_atom": 32, "magnetic_order": "ferrimagnetic"}, "run_times": {"this_property": ["Our DFT code, r²SCAN single point with Bader charges (6 atoms, 1,024 k-points, spin-polarised): 42 s on 4 vCPUs (AMD EPYC)."]}}